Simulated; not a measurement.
{"material": "amorphous SiO₂/largely crystalline HfO₂ with an oxide layer of 75% Nb and 25% Ge", "family": "dipole layers between amorphous silica and largely crystalline hafnia", "design": {"dopant": "Ge", "codopant": "Nb", "share": 75}, "added_cations_1e14_per_cm2": {"Ge": 1.81, "Nb": 5.44}, "method": "Learned potentials made this structure. NEP89 quenched the two films, and PET-MAD relaxed them, and then, with every mass set to 25 u, melted the middle of the stack at 5000 K, held it at 3200 K for 4.5 ps, cooled it to 1400 K in 9 ps and then to 100 K, and relaxed it. r²SCAN at 500 eV (PAW, Γ point, dipole correction) then relaxed it for up to 12 steps, towards 0.12 eV/Å. Atoms tagged 0 stayed where the potentials put them, and those tagged 2 moved as one body. The undoped stacks' and crystalline oxides' values were calculated beforehand in the DFT code, with the same PAW files. A threshold shift is the vacuum step of a blank, which is the same stack with a layer of HfO₂, less this stack's.", "check_against_measurements": "This method missed its check: for six elements, differences between mean shifts were 0.32 V off, where 0.25 was allowed and predicting no change gives 0.44. That supports a large change's direction, and not its size. The other quantities are unchecked. No measured shift was compared for Ge. No measured shift was compared for Nb.", "limits": "There is no silicon channel, gate metal or fixed charge, and the layer was put at the interface by hand. The potentials have no explicit long-range electrostatics. PET-MAD's energies favour large dipoles more than r²SCAN's do, so it probably exaggerates differences between layers. The slab's free faces can set its gap. The melt's height is fixed by an assumed volume for each oxide, which the added thickness mostly repeats.", "note": "This is one small glass. Its step scatters from glass to glass by 0.6 to 1.2 V, depending on the layer, so only the mean of many is a prediction. A state's shares are as the DFT code divides it among the atoms, and another division would give other shares.", "zero_of_the_shifts": "The blank only adds HfO₂ to HfO₂, which should shift nothing, yet its vacuum step lies 0.26 ± 0.05 V from that of the stack with no layer, for an unknown cause. So the zero of these shifts is unsure by about that much, and those from the blank were mostly more negative than the measured ones. This layer's mean shift is negative from the blank and positive from the stack with no layer, so the calculation doesn't show which way it moves a threshold.", "threshold_shift_of_all_cells_V": {"mean": -0.16, "standard_error": 0.061, "cells": 126, "mean_from_the_stack_with_no_layer": 0.1}, "r2SCAN": {"vacuum_step_hafnia_less_silica_eV": -1.735, "slab_gap_eV": 3.746, "highest_filled_state_shares": {"Si": 0.0, "O": 0.95, "Hf": 0.04, "Nb": 0.01, "Ge": 0.0}, "lowest_empty_state_shares": {"Si": 0.0, "O": 0.34, "Hf": 0.15, "Nb": 0.51, "Ge": 0.0}, "threshold_shift_V": 0.316, "largest_force_left_eV_per_angstrom": 0.185, "dopants": {"Ge": {"effective_coordination_number": 3.92, "oxygen_bond_angstrom": 1.745, "share_of_its_oxygens_on_Si": 0.12, "share_of_its_oxygens_on_Hf": 0.5}, "Nb": {"effective_coordination_number": 4.66, "oxygen_bond_angstrom": 1.913, "share_of_its_oxygens_on_Si": 0.3, "share_of_its_oxygens_on_Hf": 0.56}}, "Si_O_Si_bridges": 42, "oxygens_on_one_Si": 12, "O_O_bonds": 0}, "structure_from_the_learned_potentials": {"cell_angstrom": [10.5, 10.5, 30.0], "elements": "Si O O Si Si Si Si O O Si Si O Si O O O O O O Si O O Si O O O O Si O Si O Si O O O O O O Si O O O Si O Si O Si Si O Si O Si Si O O Si O O O O O O O Si O Si O O O O O O O O O Hf Hf Hf O O O Hf O Hf O Hf O Hf Hf Hf O O O Hf O O Hf Hf O O Hf Hf O O O Hf O O Hf O O Hf O O O O O Hf Hf O O Hf O O Hf O O Hf Hf O O O O O O O O O O O Hf O O O O O O Nb O O O O O O O O Nb O Nb O O O Nb O Nb O Nb Ge O Ge O", "tags": "000110000011010101110110011001011111011101001111100011011110010010101010121212222212222122112112112121211122111211212122112212222111211211211122111111111111111111111111111", "positions_angstrom": [[0.76, 0.581, 6.102], [4.452, 4.374, 8.268], [8.65, 3.185, 6.991], [1.123, 3.681, 14.17], [9.517, 3.482, 10.607], [4.683, 7.5, 6.802], [5.706, 1.906, 6.195], [0.191, 9.733, 6.809], [2.17, 0.05, 5.45], [8.631, 1.666, 6.402], [6.275, 7.237, 10.834], [4.684, 7.147, 10.524], [9.533, 9.768, 7.951], [0.414, 5.156, 14.121], [4.379, 6.017, 6.189], [10.101, 4.556, 11.688], [1.183, 1.844, 7.027], [1.943, 0.641, 10.682], [6.91, 5.12, 14.417], [7.136, 2.325, 12.115], [5.341, 3.475, 5.93], [5.772, 10.101, 9.36], [7.339, 6.486, 13.612], [3.704, 10.429, 7.705], [3.813, 7.754, 8.158], [4.381, 10.054, 11.494], [0.659, 6.997, 12.121], [9.352, 4.511, 7.595], [2.787, 3.875, 6.291], [10.279, 5.787, 12.753], [4.206, 8.718, 5.811], [5.428, 4.936, 15.064], [10.269, 10.126, 9.341], [6.995, 7.696, 14.67], [5.283, 6.053, 16.216], [6.708, 8.733, 11.324], [7.197, 1.58, 5.652], [3.136, 7.9, 15.539], [3.208, 4.408, 9.318], [6.549, 6.384, 12.179], [8.646, 0.603, 7.645], [3.823, 4.141, 10.785], [1.56, 3.396, 7.239], [2.054, 3.38, 8.784], [3.324, 7.315, 9.646], [0.003, 2.51, 14.102], [1.365, 8.426, 11.811], [3.429, 0.846, 11.225], [2.232, 8.251, 10.41], [7.62, 7.162, 7.95], [9.89, 1.242, 5.409], [4.726, 0.668, 8.735], [5.934, 10.088, 10.981], [5.804, 3.143, 12.476], [8.622, 8.436, 7.947], [0.347, 0.412, 10.631], [7.129, 6.847, 9.493], [4.115, 1.558, 9.918], [8.446, 10.432, 15.053], [9.582, 4.357, 9.191], [0.354, 4.46, 6.96], [0.263, 9.661, 11.731], [4.675, 0.869, 5.475], [4.265, 4.461, 6.644], [10.213, 1.95, 10.681], [3.661, 10.243, 6.08], [2.576, 5.888, 9.432], [8.454, 5.859, 7.366], [2.433, 8.77, 12.97], [5.608, 1.663, 7.812], [7.97, 3.166, 11.004], [6.298, 7.531, 7.063], [5.253, 5.454, 20.986], [6.521, 1.553, 24.589], [0.038, 4.928, 21.025], [5.083, 1.552, 23.063], [3.959, 1.853, 19.347], [10.338, 5.047, 23.059], [6.195, 10.301, 22.776], [8.966, 5.046, 24.527], [3.669, 6.807, 22.584], [10.333, 1.552, 23.06], [8.891, 6.46, 13.217], [5.08, 8.553, 23.069], [3.667, 10.305, 22.581], [7.668, 10.3, 24.161], [8.927, 3.292, 22.576], [0.663, 6.799, 20.378], [7.671, 6.8, 24.161], [7.672, 3.297, 24.159], [3.571, 1.735, 12.547], [5.124, 3.506, 15.818], [3.71, 8.557, 24.541], [6.581, 9.649, 15.381], [3.62, 7.649, 18.402], [8.921, 6.802, 22.576], [2.251, 10.104, 20.62], [9.163, 10.241, 20.364], [1.269, 8.552, 24.588], [6.233, 6.916, 18.941], [2.418, 6.802, 24.165], [7.129, 2.682, 20.753], [6.204, 3.3, 22.768], [10.244, 1.533, 20.863], [2.381, 0.056, 15.17], [1.048, 3.232, 20.314], [0.954, 3.3, 22.768], [6.527, 5.048, 24.589], [3.188, 3.662, 17.007], [0.938, 8.916, 16.598], [4.067, 10.288, 19.751], [2.42, 3.3, 24.162], [4.312, 4.971, 13.878], [5.264, 2.068, 20.902], [0.947, 6.802, 22.775], [2.347, 8.115, 20.747], [0.945, 10.303, 22.775], [7.123, 6.77, 20.71], [2.416, 10.303, 24.165], [8.962, 8.552, 24.531], [5.263, 8.31, 20.916], [6.053, 9.642, 19.376], [3.711, 1.552, 24.537], [3.676, 3.298, 22.58], [3.899, 6.775, 20.315], [6.196, 6.803, 22.777], [1.274, 5.049, 24.588], [10.332, 8.552, 23.061], [5.087, 5.049, 23.064], [2.412, 1.664, 20.746], [3.086, 1.539, 17.32], [9.032, 6.5, 19.602], [8.918, 10.302, 22.574], [2.276, 5.631, 20.134], [5.758, 1.007, 18.396], [6.522, 8.551, 24.591], [6.309, 9.012, 17.309], [10.432, 8.725, 20.964], [1.269, 1.555, 24.59], [2.441, 3.334, 18.884], [6.878, 6.934, 17.052], [7.497, 2.997, 18.82], [3.715, 5.051, 24.533], [8.961, 1.547, 24.534], [7.677, 4.697, 20.617], [6.099, 1.039, 15.908], [4.894, 3.351, 18.22], [6.311, 2.376, 17.159], [6.758, 0.85, 11.538], [2.046, 3.363, 15.441], [8.085, 2.678, 16.282], [0.673, 7.303, 18.377], [1.54, 10.368, 18.769], [8.745, 7.695, 16.737], [2.402, 5.53, 16.985], [7.416, 0.718, 20.305], [3.941, 3.626, 12.547], [0.058, 1.256, 16.458], [9.022, 1.704, 15.019], [7.916, 5.208, 17.373], [4.943, 9.586, 14.286], [2.072, 3.754, 12.861], [2.368, 7.333, 17.136], [7.982, 2.105, 13.475], [1.583, 0.4, 16.871], [10.258, 3.657, 18.778], [8.727, 4.687, 18.93], [9.998, 8.466, 17.576], [9.386, 9.829, 18.444], [3.258, 9.254, 14.405], [7.671, 8.74, 20.348]]}, "structure_after_r2SCAN": {"cell_angstrom": [10.5, 10.5, 30.0], "elements": "Si O O Si Si Si Si O O Si Si O Si O O O O O O Si O O Si O O O O Si O Si O Si O O O O O O Si O O O Si O Si O Si Si O Si O Si Si O O Si O O O O O O O Si O Si O O O O O O O O O Hf Hf Hf O O O Hf O Hf O Hf O Hf Hf Hf O O O Hf O O Hf Hf O O Hf Hf O O O Hf O O Hf O O Hf O O O O O Hf Hf O O Hf O O Hf O O Hf Hf O O O O O O O O O O O Hf O O O O O O Nb O O O O O O O O Nb O Nb O O O Nb O Nb O Nb Ge O Ge O", "tags": "000110000011010101110110011001011111011101001111100011011110010010101010121212222212222122112112112121211122111211212122112212222111211211211122111111111111111111111111111", "positions_angstrom": [[0.76, 0.581, 6.102], [4.452, 4.374, 8.268], [8.65, 3.185, 6.991], [1.112, 3.573, 14.058], [9.485, 3.424, 10.568], [4.683, 7.5, 6.802], [5.706, 1.906, 6.195], [0.191, 9.733, 6.809], [2.17, 0.05, 5.45], [8.631, 1.666, 6.402], [6.237, 7.163, 10.806], [4.644, 7.092, 10.514], [9.533, 9.768, 7.951], [0.402, 5.056, 14.076], [4.379, 6.017, 6.189], [10.037, 4.468, 11.682], [1.183, 1.844, 7.027], [1.928, 0.589, 10.628], [6.923, 4.918, 14.314], [7.107, 2.252, 12.03], [5.341, 3.475, 5.93], [5.759, 10.074, 9.343], [7.309, 6.308, 13.532], [3.704, 10.429, 7.705], [3.813, 7.754, 8.158], [4.338, 9.982, 11.45], [0.608, 6.92, 12.065], [9.352, 4.511, 7.595], [2.787, 3.875, 6.291], [10.253, 5.703, 12.72], [4.206, 8.718, 5.811], [5.45, 4.692, 14.954], [10.248, 10.079, 9.352], [6.896, 7.46, 14.617], [5.243, 5.728, 16.174], [6.652, 8.649, 11.329], [7.197, 1.58, 5.652], [3.212, 7.773, 15.481], [3.202, 4.408, 9.305], [6.532, 6.244, 12.1], [8.646, 0.603, 7.645], [3.823, 4.137, 10.759], [1.56, 3.396, 7.239], [2.054, 3.38, 8.784], [3.297, 7.292, 9.623], [0.008, 2.388, 13.994], [1.328, 8.348, 11.778], [3.399, 0.783, 11.2], [2.191, 8.216, 10.374], [7.62, 7.162, 7.95], [9.89, 1.242, 5.409], [4.726, 0.668, 8.735], [5.9, 10.011, 10.962], [5.763, 3.058, 12.377], [8.622, 8.436, 7.947], [0.334, 0.368, 10.627], [7.109, 6.818, 9.473], [4.11, 1.535, 9.931], [8.494, 10.243, 14.794], [9.582, 4.357, 9.191], [0.354, 4.46, 6.96], [0.266, 9.621, 11.736], [4.675, 0.869, 5.475], [4.265, 4.461, 6.644], [10.2, 1.902, 10.667], [3.661, 10.243, 6.08], [2.545, 5.875, 9.388], [8.454, 5.859, 7.366], [2.409, 8.612, 12.943], [5.608, 1.663, 7.812], [7.931, 3.073, 10.898], [6.298, 7.531, 7.063], [5.01, 5.302, 20.814], [6.269, 1.386, 24.429], [-0.302, 4.768, 20.846], [4.831, 1.384, 22.904], [3.958, 1.757, 19.182], [10.086, 4.88, 22.899], [5.943, 10.133, 22.617], [8.714, 4.878, 24.368], [3.417, 6.64, 22.424], [10.081, 1.384, 22.9], [8.865, 6.37, 13.186], [4.828, 8.386, 22.909], [3.415, 10.138, 22.421], [7.416, 10.133, 24.001], [8.675, 3.124, 22.416], [0.344, 6.675, 20.229], [7.419, 6.632, 24.002], [7.419, 3.129, 23.999], [3.506, 1.641, 12.544], [5.168, 3.228, 15.624], [3.458, 8.39, 24.381], [6.637, 9.477, 15.216], [3.445, 7.441, 18.313], [8.669, 6.634, 22.417], [2.176, 9.982, 20.418], [8.933, 10.055, 20.215], [1.017, 8.385, 24.428], [6.087, 6.874, 18.766], [2.166, 6.634, 24.006], [7.143, 2.427, 20.678], [5.952, 3.132, 22.608], [9.824, 1.318, 20.77], [2.489, -0.101, 15.112], [1.205, 3.413, 20.116], [0.702, 3.132, 22.608], [6.274, 4.88, 24.429], [3.266, 3.575, 16.823], [0.859, 8.719, 16.385], [3.966, 10.171, 19.613], [2.168, 3.132, 24.003], [4.281, 4.847, 13.834], [5.205, 1.917, 20.748], [0.695, 6.634, 22.615], [2.076, 7.979, 20.581], [0.693, 10.135, 22.615], [6.904, 6.541, 20.542], [2.164, 10.135, 24.005], [8.71, 8.384, 24.372], [4.989, 8.117, 20.768], [5.898, 9.372, 19.201], [3.459, 1.385, 24.378], [3.424, 3.131, 22.42], [3.632, 6.625, 20.22], [5.944, 6.635, 22.618], [1.022, 4.882, 24.429], [10.08, 8.385, 22.901], [4.835, 4.882, 22.905], [2.193, 1.568, 20.411], [2.941, 1.503, 17.248], [8.823, 6.333, 19.443], [8.665, 10.135, 22.415], [1.989, 5.389, 20.22], [5.654, 0.781, 18.192], [6.27, 8.383, 24.432], [6.279, 8.833, 17.102], [10.128, 8.496, 20.835], [1.017, 1.388, 24.43], [2.691, 3.453, 18.781], [6.827, 6.746, 16.91], [7.622, 2.683, 18.745], [3.463, 4.883, 24.374], [8.709, 1.379, 24.374], [7.448, 4.48, 20.407], [6.183, 0.851, 15.743], [5.001, 3.177, 18.033], [6.365, 2.147, 17.044], [6.742, 0.753, 11.524], [2.096, 3.235, 15.278], [8.144, 2.495, 16.19], [0.551, 7.121, 18.232], [1.466, 10.099, 18.558], [8.696, 7.475, 16.544], [2.298, 5.373, 16.802], [7.15, 0.433, 20.107], [3.898, 3.526, 12.493], [0.018, 1.034, 16.286], [9.02, 1.541, 14.87], [7.833, 4.995, 17.325], [4.997, 9.429, 14.11], [2.013, 3.695, 12.715], [2.26, 7.168, 16.968], [7.969, 2.064, 13.378], [1.56, 0.242, 16.734], [10.382, 3.621, 18.592], [8.704, 4.45, 18.834], [9.922, 8.299, 17.381], [9.253, 9.6, 18.296], [3.325, 9.096, 14.314], [7.44, 8.515, 20.286]]}, "run_times": ["melt and quench of 2 cells with the learned potential PET-MAD, 64 runs (171 atoms): 3,231 to 6,951 s each on 4 vCPUs (AMD EPYC).", "r²SCAN relaxation, 127 runs (171 atoms): 97 to 907 s each on 16 vCPUs (AMD EPYC, Intel Xeon).", "HSE06 single point, 4 runs (171 atoms): 388 to 1,281 s each on 16 vCPUs (AMD EPYC, Intel Xeon)."]}